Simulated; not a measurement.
{"formula": "V2AtBr5", "space_group": "C2", "property": "refractive index and optical absorption", "method": {"name": "r²SCAN+U+rVV10 by independent particles, moved to HSE06's gap, without excitons, local fields, phonons or spin–orbit coupling", "program": "dft", "known_error": "We have no test on magnets, and in our tests on 54 other crystals with direct gaps over 1.2 eV, it missed the refractive index measured below the gap by 3% on average."}, "notes": ["Spin–orbit coupling, which is left out, may change the gap and this spectrum.", "HSE06 can hold up moments and open a false gap in a compound that is really a metal, as many with one d electron or a mixed valence are.", "The onsets share the error of HSE06's gap. In our tests on 44 magnetic insulators of 3d metals, HSE06 missed the measured gap, mostly an edge of absorption, by 0.7 eV on average, and was usually too wide.", "The remaining notes are on the crystal's structure and ground state.", "Nearly all the compounds of At from which the hull is built are copies of like elements' compounds, so a missing competing phase is likelier than usual.", "Spin–orbit coupling, left out unless a result names it, is strong in At. In our r²SCAN tests it raised four astatides' formation energies by 0.2 eV per At atom, lowered KAtF₄'s by as much, and narrowed the astatides' gaps by up to 0.9 eV.", "The ground state's two gaps alone don't show whether spin–orbit coupling has inverted the bands.", "In our tests on five chlorides and bromides, the gap in r²SCAN with a U was up to 1.5 eV too narrow.", "With spin–orbit coupling a gap in r²SCAN+U+rVV10 is usually too narrow, unless the bands are inverted, so it needn't be nearer the real one than the gap without.", "r²SCAN+U+rVV10 can choose the wrong magnetic order, or give one to a crystal that really has none.", "With a U, an order of the d orbitals can distort a crystal far more than it really does."], "values": {"refractive_index_at_long_wavelengths": 2.21, "electronic_permittivity": 4.9, "refractive_index_at_589_nm": 2.34, "refractive_index_at_589_nm_by_polarisation": {"at 10° from b": 2.02, "at 24° from a": 2.28, "at 24° from c": 2.77}, "birefringence_at_long_wavelengths": 0.228, "birefringence_at_589_nm": 0.746, "abbe_number": null, "onset_of_direct_absorption_at_1_per_μm_eV": 1.98, "onset_above_band_gap_eV": 0.05, "onset_of_direct_absorption_at_10_per_μm_eV": 2.04, "direct_absorption_at_589_nm_per_μm": 12, "efficiency_of_an_ideal_solar_cell_0.5_μm_thick_by_direct_absorption_percent": 22.1}, "structure": {"cell": {"a": 11.356, "b": 6.805, "c": 6.29, "beta": 90.11}, "sites": [["V", "4c", 0.0003, 0, 0.7469], ["At", "2a", 0, 0.6566, 0], ["Br", "2b", 0, 0.2998, 0.5], ["Br", "4c", 0.153, 0.1431, 0.9915], ["Br", "4c", 0.1558, 0.8581, 0.4922]], "relaxed_in": "r²SCAN+U+rVV10 (U = 1 eV on V)", "starting_structure": "a guess, made by putting other elements into another crystal's structure, with its cell estimated from like compounds, by learned potentials and a fit to DFT's volumes"}, "ground_state": {"method": "r²SCAN+U+rVV10", "program": "dft", "energy_above_hull_meV_per_atom": 85, "magnetic_order": "antiferromagnetic"}, "notes_on_the_results": {"notes": ["Every transition is moved up by 0.92 eV, which makes the least direct gap 1.98 eV, as in HSE06. The band gap in HSE06 is 1.93 eV, and without phonons nothing is absorbed between the two.", "The transition across r²SCAN+U+rVV10's least direct gap is weak: its Kane energy 2|p|²/m is 0.05 eV, as a mean over polarisations. No transition at that point up to 3.0 eV higher has a mean Kane energy of 1 eV. But absorption is strong just above that gap, so the transition across the least direct gap doesn't describe the edge.", "The polarisations' onsets lie close together: their spread, from where one reaches 1 per μm to where all do, is 0.04 eV.", "Up to 9 eV, the mean ε₂, smoothed by 0.1 eV, has peaks of 1.8 at 2.1 eV, 3.2 at 4.0 eV, 5.1 at 4.7 eV and 4.4 at 5.6 eV.", "Light of 589 nm lies above the direct gap, so the index there is the real part of a complex one, which we haven't tested and which can change fast with the wavelength. The mean index doesn't rise from 656 nm to 486, where it is 2.51 and 2.38, so it has no Abbe number.", "Sunlight (AM1.5G) offers 16.3 mA/cm² above the band gap of 1.93 eV, of which a film 500 nm thick on a mirror, with no reflection at its front, absorbs 14.8 by direct transitions. With only the radiative loss of a perfect absorber with that gap, a film's efficiency would be 22.1%.", "In a magnet one shift for all transitions is crude, and those within an ion's own shell, which colour many such crystals, are missing. Local fields would lower the index and the absorption most for light polarised perpendicular to its chains. With At, spin–orbit coupling could lower the edge by anything from almost nothing to about 1.2 eV, and no value from this spectrum is corrected for that. If p, d or f levels of At form a band edge, spin–orbit coupling mixes them, which can brighten a weak or forbidden transition, though not one that parity forbids.", "The remaining notes are on the crystal's structure and ground state.", "The crystal's relaxation began in space group Amm2 with 8 atoms in the primitive cell, and didn't keep that symmetry."]}, "run_times": {"this_property": ["HSE06 single point with band energies (16 atoms, 18 k-points, bands at 9 k-points, spin-polarised): 6.6 min on 16 vCPUs (Intel Xeon).", "r²SCAN+U+rVV10 single point with independent-particle optics, 2 runs (16 atoms, 90 k-points, spin-polarised): 6.2 min (1 k-point for the optics, 46 empty bands) and 51 min (105 empty bands, k·p interpolation between the k-points) on 16 vCPUs (Intel Xeon).", "Together these used 17 vCPU-hours."]}}